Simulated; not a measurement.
{"property": "adsorption energy", "adsorbate": "TiI4", "adsorbate_name": "titanium tetraiodide", "adsorbate_formula": "I4Ti", "surface": "α-cristobalite SiO₂(101) with 4.9 single silanols per nm²", "series": ["Adsorption of compounds of Ti on α-cristobalite SiO₂(101) with 4.9 single silanols per nm², changing the ligands", "Adsorption of the compounds MI4 on α-cristobalite SiO₂(101) with 4.9 single silanols per nm², changing the central atom M", "Adsorption of TiI4 on hydroxylated crystalline oxides, changing the oxide", "Adsorption of TiI4 on hydroxylated SiO₂, changing its form and face", "Adsorption of TiI4 on the metals, nitrides and oxides that meet in selective deposition, changing the surface"], "definition": "The energy of the slab with one adsorbate, less those of the relaxed clean slab and the free adsorbate, so that a negative one means binding. It has no zero-point, thermal or spin–orbit term.", "method": "Plane-wave PAW DFT, with a dipole correction and Gaussian smearing of 0.01 eV, extrapolated to none. r²SCAN+rVV10 relaxed the slabs at a cutoff of 570 eV with the Γ point. rev-vdW-DF2, RPBE-D3, HSE06-D3 and ωB97M-V are self-consistent single points on those structures, at 510 eV (570 for ωB97M-V). D3 is the dftd3 library's, with zero damping for RPBE and Becke–Johnson damping for HSE06. The free adsorbate is in a box, at Γ. The DFT code's cutoffs are the middle of a smooth edge, and its single points have its search for lower electronic states. The slab's runs have no spin, and that with the adsorbate was tested for a magnetic state.", "slab": "The slab was cut from the bulk crystal, with two sheets of tetrahedra. Its lowest layers are held at the bulk's places, and their cut bonds are capped with H. Its top was annealed with the learned potential PET-MAD-S 1.6, and r²SCAN+rVV10 then chose among several forms. Its cell has 64 O, 32 Si and 16 H, and one adsorbate on one side, which is 0.61 per nm².", "search": "The learned potential PET-MAD with D3 and another learned potential proposed poses from 208 starts and 48 further moves. DFT took a few steps in 10 trials, and went on to relax 4. The search was for the whole molecule, and didn't look for its reactions, whose products may lie much lower. Starts were put in contact, so a barrier may lie between the gas and a structure here.", "known_errors": "Against 14 measured energies of small molecules on hydroxylated silica, r²SCAN+rVV10 failed our check. It missed them by 0.51 eV on average (95% of their mean), mostly binding too strongly, and changes between like cases by 0.30 eV (326%). The other methods' errors in the energies were 83% in rev-vdW-DF2, 78% in RPBE-D3, 101% in HSE06-D3 and 93% in ωB97M-V. All but one of those cases set a powder against the best site of a small patch of glass, which has deep hollows and strained Si. They leave out additions across a Si–O bond, by a rule made after the first results. On quartz, the one crystal, r²SCAN+rVV10's error was 5%. None of those adsorbates had I or Ti. In 76 adsorptions of molecules on silicon and, less often, its oxide and nitride, mostly weak ones, the mean differences from our values corrected to CCSD(T) were 8% (0.05 eV) for r²SCAN+rVV10, 10% for rev-vdW-DF2, 12% for ωB97M-V, 15% for RPBE-D3 and 17% for HSE06-D3. In 70 random cases, two searches that were at least as thorough as this one differed by over 0.05 eV in five (by up to 1.2 eV, or about 50%), and in a sixth only one of them found a minimum with the molecule whole. So a lower structure is missed in a few per cent or more. In 25 cases, 1.3 to 2 times the area moved the energy by 0.02 eV on average (1%), and 0.19 at most. In 27 cases on nine crystalline faces, a slab half as thick again moved it by 0.01 eV on average (1%) and 0.08 at most, but on rutile TiO₂(110) the thickness moved it by up to 0.3 eV (12%).", "adsorption_energy_eV": {"r²SCAN+rVV10": -0.73, "rev-vdW-DF2": -0.57, "RPBE-D3": -0.57, "HSE06-D3": -0.98, "ωB97M-V": -0.82}, "agreement": "The 5 functionals agree on the sign. They span 0.41 eV, or 56% of r²SCAN+rVV10's value.", "log10_of_the_desorption_rate_per_s": {"about": "Only an estimate, which takes the binding energy for the barrier. Its prefactor of 1e16 per second is assumed, and could be off by two or three powers of ten. Each 0.1 eV of error in the energy is about another, and r²SCAN+rVV10 mostly binds too strongly, so the true rate is probably higher, and may lie outside the range. A reaction may come first.", "150 °C": {"r²SCAN+rVV10": 7, "range_over_the_functionals": [4, 9]}, "300 °C": {"r²SCAN+rVV10": 10, "range_over_the_functionals": [7, 11]}}, "in_r²SCAN+rVV10": {"geometry": {"about": "A bond here is a distance within 0.4 Å of the sum of two covalent radii, or 0.3 Å with H.", "binding": "Its Ti is bonded to 1 O of the surface. It accepts 1 hydrogen bond.", "bonds_to_the_surface": {"adsorbate Ti (which had bonds to 4 I) to surface O (which had bonds to 1 H and 1 Si)": {"ang": [2.26], "bond_index_ICOBI": [0.23]}}, "hydrogen_bonds_ang": [{"surface O–H···I": 2.77}], "height_of_its_lowest_I_over_the_outermost_O_ang": 1.44, "its_most_changed_bonds_free_and_adsorbed_ang": {"I–Ti": [[2.542, 2.645], [2.542, 2.605], [2.542, 2.581], [2.542, 2.576]]}, "largest_move_in_the_slab_but_for_H_ang": {"O": 0.26}, "shortest_distance_to_its_periodic_images_ang": 8.76}, "parts_of_the_energy_eV": {"straining_the_slab": 0.16, "straining_the_adsorbate": 0.46, "joining_the_two_in_those_shapes": -1.35}, "rVV10's_term_within_the_whole_eV": -0.44, "bader_charges_e": {"net_on_the_adsorbate's_atoms": 0.05, "at_its_closest_bonds_before_and_after": {"adsorbate Ti (which had bonds to 4 I)": [1.68, 1.76], "surface O (which had bonds to 1 H and 1 Si)": [-1.45, -1.47]}}, "dipole_of_the_free_adsorbate_debye": 0.01, "shift_of_the_vacuum_level_on_adsorption_eV": 0.27, "vibrations": {"about": "Harmonic and unscaled. The slab is fixed but for atoms bonded to the adsorbate (unless 6.5 or more times as heavy as their partner), so some modes are partly the slab's. The zero-point change is with all of it fixed. The adsorbed list has only modes with over 12% of their kinetic energy on the adsorbate, so it may lack the Ti–O stretching against the surface, in which mostly the slab's lighter atom moves. Modes against the surface are rough, and those under 100 cm⁻¹ aren't listed.", "free_per_cm": [330, 329, 329, 162], "adsorbed_per_cm": [309, 297, 288, 270, 148], "change_of_zero_point_energy_on_adsorption_eV": 0.01}, "other_relaxed_structures": [{"binding": "Its Ti is bonded to 1 O of the surface. It accepts 1 hydrogen bond.", "closest_bonds": ["adsorbate Ti (which had bonds to 4 I) to surface O (which had bonds to 1 H and 1 Si), 2.25 Å"], "energy_from_the_same_zero_eV": -0.7}, {"binding": "No atom of it is within bonding distance of the surface. It accepts 1 hydrogen bond.", "energy_from_the_same_zero_eV": -0.6}, {"binding": "No atom of it is within bonding distance of the surface, and it has no ordinary hydrogen bond.", "energy_from_the_same_zero_eV": -0.59}], "structure": {"about": "In Å, from the slab's nearest atom, with z along the outward normal.", "cell_ang": [[12.857, 0.0, 0.0], [-2.052, 12.692, 0.0], [0.0, 0.0, 29.0]], "adsorbate": ["Ti 0.25 0.55 2.18", "I -0.50 2.93 1.44", "I 0.38 1.03 4.70", "I 2.74 -0.01 1.80", "I -1.50 -1.43 2.43"], "nearest_atoms_of_the_slab": ["O 0.00 0.00 0.00", "H -0.09 -0.97 -0.07", "H -3.20 -0.65 0.39", "H -3.30 2.75 0.46", "O -1.17 1.58 -1.80", "O 1.44 1.75 -1.38", "Si 0.18 0.77 -1.47", "O -3.57 -0.16 -0.36", "O -3.95 3.33 0.04", "O 3.52 -3.18 -0.03", "O 0.25 -3.23 -0.41", "O -2.30 4.97 -1.34"]}}, "orbital_levels_from_the_vacuum_eV": {"about": "A thin slab's edges differ from a thick crystal's, and may be those of either face. An empty level within 1.2 eV of the vacuum is left out.", "r²SCAN+rVV10": {"clean_slab_over_the_whole_zone": {"highest_filled": -8.31, "lowest_empty": -1.59}, "free_adsorbate": {"highest_filled": -7.0, "lowest_empty": -4.37}, "with_the_adsorbate_on_the_mesh": {"highest_filled": -6.71, "lowest_empty": -4.67, "shares_of_those_on_the_adsorbate": [0.95, 0.97]}}, "HSE06": {"clean_slab_over_the_whole_zone": {"highest_filled": -9.17, "lowest_empty": -1.4}, "free_adsorbate": {"highest_filled": -7.4, "lowest_empty": -4.02}, "with_the_adsorbate_on_the_mesh": {"highest_filled": -7.1, "lowest_empty": -4.27, "shares_of_those_on_the_adsorbate": [0.96, 0.97]}}}, "runs_below": "They are those on the slab with its adsorbate, and any that ran out of memory. The references' had like inputs, and are left out with their warnings. The first steps were stopped after six on purpose, which the DFT code can call a failure.", "run_times": ["relaxations with a learned potential, and not DFT (117 atoms): 24 s on one shared H100.", "search for poses with the learned potential PET-MAD-S 1.6.0 and D3 (117 atoms): 1,353 s on 16 vCPUs (AMD EPYC).", "r²SCAN+rVV10 first steps from several poses in the DFT code, 3 runs (117 atoms): 151 to 353 s each on 8 vCPUs (AMD EPYC).", "r²SCAN+rVV10 relaxation, 3 runs (117 atoms): 57 to 102 s each on 8 vCPUs (AMD EPYC, Intel Xeon).", "r²SCAN+rVV10 forces at displaced structures, for vibrations, in the DFT code (117 atoms): 1,229 s on 8 vCPUs (AMD EPYC).", "r²SCAN+rVV10 single point, 4 runs (117 atoms): 189 to 323 s each on 8 vCPUs (AMD EPYC).", "rev-vdW-DF2 and RPBE single points (117 atoms): 58 s on 8 vCPUs (AMD EPYC).", "HSE06 single point (117 atoms): 16 s on one H200.", "ωB97M-V single point (117 atoms): 30 s on one H200."]}